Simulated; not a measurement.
{"formula": "Ba3IrN3", "space_group": "P6_3/m", "property": "electric field gradients and quadrupole couplings", "method": {"name": "r²SCAN", "program": "dft", "known_error": "These runs use the DFT code's usual PAW data, as the ground state did."}, "notes": ["The gradients are for atoms at rest. Vzz is the tensor's principal value of largest size. A coupling is the size of eQVzz/h, for the isotope's tabulated quadrupole moment Q (Stone, IAEA, INDC(NDS)-0833, 2021).", "Spin–orbit coupling is left out, which can move the gradients at and beside Ir. In our tests it moved some heavy elements' by next to nothing, and Bi's in Bi₂Se₃ by over half.", "The gradients are those of the magnetic state, whose order, uneven filling of the orbitals or slight distortion can give a site a gradient or an asymmetry that the structure's symmetry forbids. Where it makes a site's atoms differ, the largest is given. An NQR line leaves out the hyperfine field of that order, which would split it.", "The remaining notes are on the crystal's structure and ground state.", "r²SCAN can give a metal moments that are too large, or that the real one lacks, and can choose the wrong order."], "caution": "Some of these results are doubtful; see the notes after them.", "values": {"sites": {"Ba": {"Vzz_1e21_V_per_m2": 14.6, "asymmetry": 0.1, "isotope": "137Ba", "quadrupole_coupling_size_MHz": 83.3, "highest_NQR_line_MHz": 41.7}, "Ir": {"Vzz_1e21_V_per_m2": 3.6, "asymmetry": 0.0, "Vzz_axis": "along c", "isotope": "191Ir", "quadrupole_coupling_size_MHz": 71.1, "highest_NQR_line_MHz": 35.5}, "N": {"Vzz_1e21_V_per_m2": -1.87, "asymmetry": 0.08, "isotope": "14N", "quadrupole_coupling_size_MHz": 0.924, "highest_NQR_line_MHz": 0.712}}}, "structure": {"cell": {"a": 8.127, "c": 5.585}, "sites": [["Ba", "6h", 0.3634, 0.1007, 0.25], ["Ir", "2c", "1/3", "2/3", 0.25], ["N", "6h", 0.1134, 0.6849, 0.25]], "relaxed_in": "r²SCAN", "starting_structure": "a calculated one from the Materials Project"}, "ground_state": {"method": "r²SCAN", "program": "dft", "energy_above_hull_meV_per_atom": 52, "magnetic_order": "antiferromagnetic"}, "notes_on_the_results": {"notes": ["The gradient at Ir is less sure than the known error says.", "At Ba and N, a coarser mesh of k-points may change the gradient by up to a quarter, or by 0.04 × 10²¹ V/m² where it is small."]}, "run_times": {"this_property": ["r²SCAN single point with electric field gradients (14 atoms, 768 k-points, spin-polarised): 2.0 min on 16 vCPUs (Intel Xeon).", "r²SCAN single point with electric field gradients on a coarser k-mesh as a check (14 atoms, 324 k-points, spin-polarised): 2.9 min on 4 vCPUs (Intel Xeon).", "Together these used 43 vCPU-minutes."]}}